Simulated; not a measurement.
{"material": "Hg₀.₁₈₇₅Cd₀.₈₁₂₅S₀.₅Se₀.₅/In₀.₈₁₂₅Al₀.₁₈₇₅As on In₀.₈₁₂₅Al₀.₁₈₇₅As(110)", "family": "junctions between semiconductors of different families", "design": {"substrate": "In0.8125Al0.1875As", "face": "110", "first": "Hg0.1875Cd0.8125S0.5Se0.5", "second": "In0.8125Al0.1875As"}, "junction": "Hg₀.₁₈₇₅Cd₀.₈₁₂₅S₀.₅Se₀.₅/In₀.₈₁₂₅Al₀.₁₈₇₅As on In₀.₈₁₂₅Al₀.₁₈₇₅As(110)", "substrate": "In0.8125Al0.1875As", "face": "110", "method": "VASP. Each layer is strained to the substrate's lattice and relaxed in r²SCAN+rVV10. Its band edges are HSE06's, plus the shift that spin–orbit coupling gives the valence edge in r²SCAN. A superlattice of the two, relaxed in r²SCAN, lines them up. An alloy's conduction edge is the centre of its lowest unfolded valley. Its valence edge comes from the centre of its cell's three top levels, split again by the standard three-band formula, with its parents' calculated splitting under this strain and the cell's own strength of spin–orbit coupling.", "check_against_measurements": {"summary": "Against 14 measured junctions between families, the barrier for holes missed by 0.38 eV on average and by up to 0.75. Ten have germanium or its tin alloy as one side, six of them from one laboratory, and all ten steps came out too large in size. Only two join a III–V to a II–VI, and both came out about 0.2 eV too small. The other two, with silicon and copper chloride, came out 0.6 eV too small, and silicon-rich layers were left out of these rules after that was seen. Ten were measured on (001), where the offset depends on the interface's make-up, and all were calculated on (110). Barriers for electrons missed by 0.34 on average, their changes were no better than predicting none, and the gaps weren't scored.", "properties": {"barrier for holes": {"bar": "missed, with values 0.38 eV off on average against a bar of 0.34, though its error in a change is 0.17 where predicting no change has 0.49", "least_change_taken_as_resolved": "0.65 eV"}}, "failed": {"barrier for electrons": "an error in a change of 0.34 eV, against a bar of 0.17 and 0.33 for predicting no change"}}, "limits": "The atoms are at rest and the interfaces abrupt. Each layer is taken as coherent and uniform, whether or not it could be grown so. This method's gaps are mostly too small, by up to about 0.3 eV in cubic III–V compounds, 0.5 in cubic II–VI ones and 0.9 in ZnO, so it can close a narrow gap that is really open. Real interfaces between families mix and dope each other, which is left out. Against the centre of the top levels in cells of 256 atoms, in r²SCAN without spin–orbit coupling, an alloy's valence edge was mostly within 0.04 eV, but up to 0.12 too low in alloys of very unlike anions, whose highest, partly localised level lay up to 0.18 above it. The small cell also mixes the valleys, so the conduction edge can lie 0.3 eV above the cell's lowest level, and is then uncertain by about 0.1.", "definition": "A barrier is the step in energy that a carrier meets in passing from the first layer into the second, as the mean of the superlattice's two interfaces. For electrons it is the second layer's conduction edge less the first's, and for holes the first layer's valence edge less the second's.", "barriers_eV": {"HSE06": {"electrons": 0.166, "holes": -0.74}, "HSE06 with spin–orbit coupling": {"electrons": 0.166, "holes": -0.782}}, "alignment_as_calculated": "of type II, with electrons in the first layer and holes in the second, whose edges lie 0.55 eV apart (within the method's error of touching), though its smaller barrier is near enough to zero for the method's error to change the type", "first_layer": {"material": "Hg0.1875Cd0.8125S0.5Se0.5", "cell": "one special quasirandom structure of 32 atoms", "unstrained_a_by_Vegards_law_A": 5.998, "mean_strain_in_plane_percent": 0.15, "strain_along_growth_axis_percent": -0.23, "mean_tensile_stress_in_plane_GPa": 0.2, "mean_bond_lengths_A": {"Cd–S": 2.547, "Cd–Se": 2.642, "Hg–S": 2.57, "Hg–Se": 2.665}, "band_gap_eV": {"HSE06": 1.395, "HSE06 with spin–orbit coupling": 1.331}, "HSE06_valleys_above_conduction_edge_eV": {"Γ": [0.0], "L": [1.91, 1.91, 1.92, 1.91], "X": [2.7, 2.7, 2.67], "Δ": [2.79, 2.78, 2.74]}, "splitting_of_top_two_valence_bands_from_its_parents_under_this_strain_eV": 0.008, "small_cells_own_highest_level_above_the_valence_edge_eV": 0.017, "structure_before_relaxing": {"cell_A": [[8.495, 0.0, 0.0], [0.0, 12.014, 0.0], [0.0, 0.0, 8.475]], "symbols": ["Hg", "S", "Cd", "Se", "Cd", "S", "Cd", "Se", "Hg", "S", "Hg", "Se", "Cd", "Se", "Cd", "S", "Cd", "S", "Cd", "Se", "Cd", "Se", "Cd", "S", "Cd", "Se", "Cd", "S", "Cd", "Se", "Cd", "S"], "positions_A": [[0.0, 0.0, 1.059], [0.0, 1.502, 3.178], [2.124, 3.004, 3.178], [2.124, 4.505, 1.059], [0.0, 0.0, 5.297], [0.0, 1.502, 7.415], [2.124, 3.004, 7.415], [2.124, 4.505, 5.297], [0.0, 6.007, 1.059], [0.0, 7.509, 3.178], [2.124, 9.01, 3.178], [2.124, 10.512, 1.059], [0.0, 6.007, 5.297], [0.0, 7.509, 7.415], [2.124, 9.01, 7.415], [2.124, 10.512, 5.297], [4.248, 0.0, 1.059], [4.248, 1.502, 3.178], [6.371, 3.004, 3.178], [6.371, 4.505, 1.059], [4.248, 0.0, 5.297], [4.248, 1.502, 7.415], [6.371, 3.004, 7.415], [6.371, 4.505, 5.297], [4.248, 6.007, 1.059], [4.248, 7.509, 3.178], [6.371, 9.01, 3.178], [6.371, 10.512, 1.059], [4.248, 6.007, 5.297], [4.248, 7.509, 7.415], [6.371, 9.01, 7.415], [6.371, 10.512, 5.297]]}, "structure_after_relaxing": {"cell_A": [[8.495, 0.0, 0.0], [0.0, 12.014, 0.0], [0.0, 0.0, 8.463]], "symbols": ["Hg", "S", "Cd", "Se", "Cd", "S", "Cd", "Se", "Hg", "S", "Hg", "Se", "Cd", "Se", "Cd", "S", "Cd", "S", "Cd", "Se", "Cd", "Se", "Cd", "S", "Cd", "Se", "Cd", "S", "Cd", "Se", "Cd", "S"], "positions_A": [[-0.058, 0.074, 1.058], [-0.022, 1.479, 3.212], [2.125, 2.855, 3.183], [2.112, 4.456, 1.081], [-0.006, -0.009, 5.284], [-0.025, 1.473, 7.364], [2.059, 2.926, 7.398], [2.103, 4.479, 5.267], [-0.007, 6.072, 1.116], [-0.038, 7.549, 3.211], [2.069, 9.003, 3.24], [2.121, 10.552, 1.068], [-0.066, 5.995, 5.226], [-0.026, 7.554, 7.367], [2.124, 9.077, 7.335], [2.104, 10.573, 5.282], [4.319, 0.013, 1.126], [4.269, 1.471, 3.203], [6.37, 2.925, 3.24], [6.374, 4.449, 1.077], [4.252, -0.071, 5.23], [4.267, 1.468, 7.384], [6.431, 2.995, 7.337], [6.393, 4.468, 5.267], [4.244, 6.008, 1.054], [4.29, 7.539, 3.198], [6.437, 9.093, 3.179], [6.38, 10.54, 1.081], [4.313, 5.929, 5.293], [4.271, 7.549, 7.381], [6.37, 9.157, 7.404], [6.39, 10.554, 5.27]]}}, "second_layer": {"material": "In0.8125Al0.1875As", "cell": "one special quasirandom structure of 32 atoms", "unstrained_a_by_Vegards_law_A": 6.007, "mean_strain_in_plane_percent": 0.0, "strain_along_growth_axis_percent": -0.1, "mean_tensile_stress_in_plane_GPa": 0.1, "mean_bond_lengths_A": {"Al–As": 2.478, "In–As": 2.631}, "band_gap_eV": {"HSE06": 0.821, "HSE06 with spin–orbit coupling": 0.715}, "HSE06_valleys_above_conduction_edge_eV": {"Γ": [0.0], "L": [0.96, 0.96, 0.97, 0.97], "X": [1.35, 1.32, 1.25], "Δ": [1.4, 1.4, 1.34]}, "splitting_of_top_two_valence_bands_from_its_parents_under_this_strain_eV": 0.0, "small_cells_own_highest_level_above_the_valence_edge_eV": 0.012, "structure_before_relaxing": {"cell_A": [[8.495, 0.0, 0.0], [0.0, 12.014, 0.0], [0.0, 0.0, 8.495]], "symbols": ["In", "As", "In", "As", "In", "As", "In", "As", "In", "As", "In", "As", "In", "As", "In", "As", "In", "As", "In", "As", "Al", "As", "Al", "As", "In", "As", "In", "As", "Al", "As", "In", "As"], "positions_A": [[0.0, 0.0, 1.062], [0.0, 1.502, 3.186], [2.124, 3.004, 3.186], [2.124, 4.505, 1.062], [0.0, 0.0, 5.309], [0.0, 1.502, 7.433], [2.124, 3.004, 7.433], [2.124, 4.505, 5.309], [0.0, 6.007, 1.062], [0.0, 7.509, 3.186], [2.124, 9.01, 3.186], [2.124, 10.512, 1.062], [0.0, 6.007, 5.309], [0.0, 7.509, 7.433], [2.124, 9.01, 7.433], [2.124, 10.512, 5.309], [4.248, 0.0, 1.062], [4.248, 1.502, 3.186], [6.371, 3.004, 3.186], [6.371, 4.505, 1.062], [4.248, 0.0, 5.309], [4.248, 1.502, 7.433], [6.371, 3.004, 7.433], [6.371, 4.505, 5.309], [4.248, 6.007, 1.062], [4.248, 7.509, 3.186], [6.371, 9.01, 3.186], [6.371, 10.512, 1.062], [4.248, 6.007, 5.309], [4.248, 7.509, 7.433], [6.371, 9.01, 7.433], [6.371, 10.512, 5.309]]}, "structure_after_relaxing": {"cell_A": [[8.495, 0.0, 0.0], [0.0, 12.014, 0.0], [0.0, 0.0, 8.487]], "symbols": ["In", "As", "In", "As", "In", "As", "In", "As", "In", "As", "In", "As", "In", "As", "In", "As", "In", "As", "In", "As", "Al", "As", "Al", "As", "In", "As", "In", "As", "Al", "As", "In", "As"], "positions_A": [[-0.017, 0.029, 1.036], [0.002, 1.53, 3.189], [2.164, 3.003, 3.223], [2.13, 4.478, 1.062], [-0.014, 0.028, 5.324], [-0.1, 1.62, 7.411], [2.159, 2.999, 7.389], [2.223, 4.596, 5.307], [-0.025, 5.977, 1.044], [-0.007, 7.508, 3.192], [2.164, 9.01, 3.223], [2.133, 10.514, 1.054], [-0.022, 5.979, 5.32], [0.0, 7.536, 7.416], [2.163, 9.015, 7.39], [2.227, 10.631, 5.317], [4.263, 0.027, 1.039], [4.25, 1.412, 3.282], [6.334, 3.007, 3.218], [6.356, 4.388, 0.96], [4.266, 0.029, 5.322], [4.349, 1.503, 7.323], [6.335, 3.003, 7.39], [6.269, 4.504, 5.406], [4.267, 5.978, 1.046], [4.26, 7.391, 3.286], [6.335, 9.005, 3.222], [6.362, 10.486, 1.061], [4.266, 5.977, 5.322], [4.248, 7.417, 7.324], [6.333, 9.01, 7.387], [6.27, 10.605, 5.304]]}}, "superlattice_before_relaxing": {"cell_A": [[8.495, 0.0, 0.0], [0.0, 12.014, 0.0], [0.0, 0.0, 33.901]], "symbols": ["Hg", "S", "Cd", "Se", "Cd", "S", "Cd", "Se", "Hg", "S", "Hg", "Se", "Cd", "Se", "Cd", "S", "Cd", "S", "Cd", "Se", "Cd", "Se", "Cd", "S", "Cd", "Se", "Cd", "S", "Cd", "Se", "Cd", "S", "Hg", "S", "Cd", "Se", "Cd", "S", "Cd", "Se", "Hg", "S", "Hg", "Se", "Cd", "Se", "Cd", "S", "Cd", "S", "Cd", "Se", "Cd", "Se", "Cd", "S", "Cd", "Se", "Cd", "S", "Cd", "Se", "Cd", "S", "In", "As", "In", "As", "In", "As", "In", "As", "In", "As", "In", "As", "In", "As", "In", "As", "In", "As", "In", "As", "Al", "As", "Al", "As", "In", "As", "In", "As", "Al", "As", "In", "As", "In", "As", "In", "As", "In", "As", "In", "As", "In", "As", "In", "As", "In", "As", "In", "As", "In", "As", "In", "As", "Al", "As", "Al", "As", "In", "As", "In", "As", "Al", "As", "In", "As"], "positions_A": [[8.437, 0.074, 1.058], [8.473, 1.479, 3.212], [2.125, 2.855, 3.183], [2.112, 4.456, 1.081], [8.489, 12.005, 5.284], [8.47, 1.473, 7.364], [2.059, 2.926, 7.398], [2.103, 4.479, 5.267], [8.488, 6.072, 1.116], [8.458, 7.549, 3.211], [2.069, 9.003, 3.24], [2.121, 10.552, 1.068], [8.43, 5.995, 5.226], [8.469, 7.554, 7.367], [2.124, 9.077, 7.335], [2.104, 10.573, 5.282], [4.319, 0.013, 1.126], [4.269, 1.471, 3.203], [6.37, 2.925, 3.24], [6.374, 4.449, 1.077], [4.252, 11.943, 5.23], [4.267, 1.468, 7.384], [6.431, 2.995, 7.337], [6.393, 4.468, 5.267], [4.244, 6.008, 1.054], [4.29, 7.539, 3.198], [6.437, 9.093, 3.179], [6.38, 10.54, 1.081], [4.313, 5.929, 5.293], [4.271, 7.549, 7.381], [6.37, 9.157, 7.404], [6.39, 10.554, 5.27], [8.437, 0.074, 9.521], [8.473, 1.479, 11.676], [2.125, 2.855, 11.646], [2.112, 4.456, 9.544], [8.489, 12.005, 13.748], [8.47, 1.473, 15.827], [2.059, 2.926, 15.862], [2.103, 4.479, 13.73], [8.488, 6.072, 9.579], [8.458, 7.549, 11.674], [2.069, 9.003, 11.704], [2.121, 10.552, 9.531], [8.43, 5.995, 13.689], [8.469, 7.554, 15.831], [2.124, 9.077, 15.798], [2.104, 10.573, 13.745], [4.319, 0.013, 9.589], [4.269, 1.471, 11.667], [6.37, 2.925, 11.704], [6.374, 4.449, 9.54], [4.252, 11.943, 13.693], [4.267, 1.468, 15.848], [6.431, 2.995, 15.8], [6.393, 4.468, 13.73], [4.244, 6.008, 9.517], [4.29, 7.539, 11.662], [6.437, 9.093, 11.642], [6.38, 10.54, 9.544], [4.313, 5.929, 13.756], [4.271, 7.549, 15.844], [6.37, 9.157, 15.867], [6.39, 10.554, 13.733], [8.478, 0.029, 17.962], [0.002, 1.53, 20.116], [2.164, 3.003, 20.149], [2.13, 4.478, 17.989], [8.481, 0.028, 22.25], [8.395, 1.62, 24.338], [2.159, 2.999, 24.316], [2.223, 4.596, 22.233], [8.47, 5.977, 17.971], [8.488, 7.508, 20.118], [2.164, 9.01, 20.15], [2.133, 10.514, 17.98], [8.473, 5.979, 22.247], [0.0, 7.536, 24.343], [2.163, 9.015, 24.316], [2.227, 10.631, 22.244], [4.263, 0.027, 17.966], [4.25, 1.412, 20.209], [6.334, 3.007, 20.145], [6.356, 4.388, 17.887], [4.266, 0.029, 22.249], [4.349, 1.503, 24.25], [6.335, 3.003, 24.317], [6.269, 4.504, 22.333], [4.267, 5.978, 17.973], [4.26, 7.391, 20.213], [6.335, 9.005, 20.148], [6.362, 10.486, 17.988], [4.266, 5.977, 22.249], [4.248, 7.417, 24.251], [6.333, 9.01, 24.314], [6.27, 10.605, 22.231], [8.478, 0.029, 26.449], [0.002, 1.53, 28.603], [2.164, 3.003, 28.636], [2.13, 4.478, 26.476], [8.481, 0.028, 30.737], [8.395, 1.62, 32.825], [2.159, 2.999, 32.803], [2.223, 4.596, 30.72], [8.47, 5.977, 26.458], [8.488, 7.508, 28.605], [2.164, 9.01, 28.637], [2.133, 10.514, 26.467], [8.473, 5.979, 30.734], [0.0, 7.536, 32.83], [2.163, 9.015, 32.803], [2.227, 10.631, 30.73], [4.263, 0.027, 26.453], [4.25, 1.412, 28.696], [6.334, 3.007, 28.632], [6.356, 4.388, 26.374], [4.266, 0.029, 30.736], [4.349, 1.503, 32.737], [6.335, 3.003, 32.804], [6.269, 4.504, 30.82], [4.267, 5.978, 26.46], [4.26, 7.391, 28.7], [6.335, 9.005, 28.635], [6.362, 10.486, 26.475], [4.266, 5.977, 30.736], [4.248, 7.417, 32.738], [6.333, 9.01, 32.801], [6.27, 10.605, 30.718]]}, "superlattice_after_relaxing": {"cell_A": [[8.495, 0.0, 0.0], [0.0, 12.014, 0.0], [0.0, 0.0, 33.901]], "symbols": ["Hg", "S", "Cd", "Se", "Cd", "S", "Cd", "Se", "Hg", "S", "Hg", "Se", "Cd", "Se", "Cd", "S", "Cd", "S", "Cd", "Se", "Cd", "Se", "Cd", "S", "Cd", "Se", "Cd", "S", "Cd", "Se", "Cd", "S", "Hg", "S", "Cd", "Se", "Cd", "S", "Cd", "Se", "Hg", "S", "Hg", "Se", "Cd", "Se", "Cd", "S", "Cd", "S", "Cd", "Se", "Cd", "Se", "Cd", "S", "Cd", "Se", "Cd", "S", "Cd", "Se", "Cd", "S", "In", "As", "In", "As", "In", "As", "In", "As", "In", "As", "In", "As", "In", "As", "In", "As", "In", "As", "In", "As", "Al", "As", "Al", "As", "In", "As", "In", "As", "Al", "As", "In", "As", "In", "As", "In", "As", "In", "As", "In", "As", "In", "As", "In", "As", "In", "As", "In", "As", "In", "As", "In", "As", "Al", "As", "Al", "As", "In", "As", "In", "As", "Al", "As", "In", "As"], "positions_A": [[8.399, 0.165, 0.846], [8.468, 1.323, 3.208], [2.111, 2.69, 3.179], [2.101, 4.396, 1.134], [8.491, 11.866, 5.28], [8.47, 1.347, 7.353], [2.062, 2.8, 7.376], [2.105, 4.345, 5.241], [8.487, 6.117, 0.905], [8.445, 7.394, 3.186], [2.053, 8.85, 3.21], [2.106, 10.534, 1.099], [8.429, 5.857, 5.207], [8.47, 7.417, 7.348], [2.127, 8.943, 7.315], [2.106, 10.429, 5.253], [4.329, 0.025, 0.974], [4.27, 1.339, 3.166], [6.381, 2.773, 3.184], [6.37, 4.313, 0.972], [4.249, 11.814, 5.197], [4.267, 1.335, 7.358], [6.426, 2.871, 7.293], [6.388, 4.331, 5.203], [4.248, 5.956, 0.96], [4.296, 7.409, 3.166], [6.443, 8.964, 3.167], [6.371, 10.464, 1.087], [4.311, 5.802, 5.267], [4.272, 7.407, 7.368], [6.369, 9.02, 7.378], [6.387, 10.424, 5.251], [8.443, -0.05, 9.51], [8.472, 1.344, 11.674], [2.13, 2.709, 11.614], [2.114, 4.324, 9.526], [8.494, 11.883, 13.754], [8.483, 1.371, 15.855], [2.049, 2.91, 15.932], [2.1, 4.327, 13.698], [8.488, 5.942, 9.563], [8.455, 7.417, 11.665], [2.075, 8.868, 11.689], [2.123, 10.416, 9.515], [8.431, 5.837, 13.657], [8.485, 7.419, 15.804], [2.116, 9.027, 15.856], [2.105, 10.442, 13.736], [4.318, -0.115, 9.569], [4.272, 1.328, 11.663], [6.368, 2.792, 11.68], [6.373, 4.312, 9.513], [4.251, 11.816, 13.706], [4.261, 1.413, 15.843], [6.448, 2.965, 15.907], [6.396, 4.311, 13.728], [4.246, 5.881, 9.518], [4.295, 7.397, 11.68], [6.433, 8.964, 11.597], [6.381, 10.414, 9.509], [4.311, 5.764, 13.767], [4.259, 7.436, 15.843], [6.38, 9.051, 15.822], [6.393, 10.435, 13.68], [8.496, 0.046, 18.045], [0.006, 1.663, 20.107], [2.167, 3.147, 20.157], [2.124, 4.542, 17.956], [8.477, 0.154, 22.244], [8.392, 1.741, 24.339], [2.157, 3.117, 24.342], [2.225, 4.716, 22.262], [8.498, 6.05, 18.088], [8.497, 7.656, 20.159], [2.17, 9.15, 20.19], [2.125, 10.544, 17.973], [8.473, 6.099, 22.269], [-0.0, 7.662, 24.361], [2.161, 9.142, 24.343], [2.23, 10.768, 22.281], [4.251, 0.018, 18.103], [4.248, 1.542, 20.243], [6.336, 3.137, 20.2], [6.377, 4.538, 17.991], [4.269, 0.16, 22.28], [4.354, 1.631, 24.278], [6.339, 3.128, 24.357], [6.267, 4.629, 22.386], [4.25, 6.031, 18.094], [4.257, 7.527, 20.262], [6.335, 9.139, 20.142], [6.374, 10.552, 17.946], [4.266, 6.102, 22.284], [4.248, 7.55, 24.274], [6.336, 9.141, 24.336], [6.267, 10.727, 22.245], [8.476, 0.154, 26.449], [0.003, 1.655, 28.602], [2.162, 3.137, 28.669], [2.13, 4.601, 26.5], [8.479, 0.131, 30.719], [8.387, 1.761, 32.757], [2.192, 3.051, 32.776], [2.227, 4.734, 30.763], [8.471, 6.102, 26.472], [8.49, 7.628, 28.621], [2.163, 9.133, 28.657], [2.13, 10.641, 26.492], [8.465, 6.104, 30.753], [-0.01, 7.702, 32.815], [2.193, 9.102, 32.791], [2.235, 10.757, 30.752], [4.263, 0.149, 26.469], [4.247, 1.543, 28.701], [6.336, 3.13, 28.659], [6.359, 4.513, 26.407], [4.267, 0.167, 30.737], [4.368, 1.568, 32.752], [6.308, 3.092, 32.78], [6.259, 4.638, 30.84], [4.267, 6.1, 26.469], [4.258, 7.516, 28.697], [6.338, 9.123, 28.67], [6.362, 10.609, 26.507], [4.268, 6.13, 30.741], [4.253, 7.502, 32.767], [6.298, 9.124, 32.842], [6.26, 10.726, 30.76]]}, "run_times": ["r²SCAN+rVV10 relaxation of a strained layer in VASP, 2 runs (32 atoms): 2,116 to 2,384 s each on 16 vCPUs (AMD EPYC, Intel Xeon).", "r²SCAN and HSE06 levels of a strained layer in VASP, 2 runs (32 atoms): 2,074 to 2,479 s each on 16 vCPUs (AMD EPYC, Intel Xeon).", "r²SCAN levels of a strained layer, without and with spin–orbit coupling, in VASP, 2 runs (32 atoms): 959 to 1,157 s each on 16 vCPUs (AMD EPYC, Intel Xeon).", "r²SCAN relaxation of the superlattice in VASP (128 atoms): 3,846 s on 60 vCPUs (AMD EPYC)."]}